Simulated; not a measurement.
{"formula": "Mg4Zn3In", "space_group": "P4/mmm", "property": "electric field gradients and quadrupole couplings", "method": {"name": "r²SCAN", "program": "dft", "known_error": "In our tests on 74 crystals, 83 quadrupole couplings of various elements lay typically 10% from the measured ones, and within 25% four times in five, though small ones can be far off."}, "notes": ["The gradients are for atoms at rest. Vzz is the tensor's principal value of largest size. A coupling is the size of eQVzz/h, for the isotope's tabulated quadrupole moment Q (Stone, IAEA, INDC(NDS)-0833, 2021). A site's number counts its element's sites in the structure's order.", "Spin–orbit coupling is left out, which can move the gradients at and beside In. In our tests it moved some heavy elements' by next to nothing, and Bi's in Bi₂Se₃ by over half."], "caution": "Some of these results are doubtful; see the notes after them.", "structure": {"cell": {"a": 4.691, "c": 6.826}, "sites": [["Mg", "4i", 0, 0.5, 0.2342], ["Zn", "1a", 0, 0, 0], ["Zn", "1b", 0, 0, 0.5], ["Zn", "1c", 0.5, 0.5, 0], ["In", "1d", 0.5, 0.5, 0.5]], "relaxed_in": "r²SCAN", "starting_structure": "a calculated one from the Alexandria database"}, "values": {"sites": {"Mg": {"Vzz_1e21_V_per_m2": 0.09, "asymmetry": 0.67, "isotope": "25Mg", "quadrupole_coupling_size_MHz": 0.441, "highest_NQR_line_MHz": 0.123}, "Zn1": {"Vzz_1e21_V_per_m2": 0.23, "asymmetry": 0.0, "isotope": "67Zn", "quadrupole_coupling_size_MHz": 0.674, "highest_NQR_line_MHz": 0.202}, "Zn2": {"Vzz_1e21_V_per_m2": -0.53, "asymmetry": 0.0, "isotope": "67Zn", "quadrupole_coupling_size_MHz": 1.57, "highest_NQR_line_MHz": 0.472}, "Zn3": {"Vzz_1e21_V_per_m2": 1.16, "asymmetry": 0.0, "isotope": "67Zn", "quadrupole_coupling_size_MHz": 3.41, "highest_NQR_line_MHz": 1.02}, "In": {"Vzz_1e21_V_per_m2": -0.44, "asymmetry": 0.0, "Vzz_axis": "along c", "isotope": "115In", "quadrupole_coupling_size_MHz": 8.14, "highest_NQR_line_MHz": 1.36}}}, "ground_state": {"method": "r²SCAN", "program": "dft", "energy_above_hull_meV_per_atom": 84, "magnetic_order": "none"}, "notes_on_the_results": {"notes": ["By Löwdin's projections, In's p orbital along the axis of Vzz holds 1.24 electrons, and the two across it 1.24 each on average. These counts move charge from anions to cations, so they compare only between sites with like neighbours, and to about 0.03 electron. In our tests an imbalance of under 0.2 electron followed the gradient poorly.", "At Mg, Zn1, Zn2 and Zn3, a coarser mesh of k-points may change the gradient by up to a quarter, or by 0.04 × 10²¹ V/m² where it is small."]}, "run_times": {"this_property": ["r²SCAN single point with electric field gradients (8 atoms, 2,592 k-points): 12 s on 16 vCPUs (AMD EPYC).", "r²SCAN single point with electric field gradients (8 atoms, 1,200 k-points): 22 s on 4 vCPUs (AMD EPYC).", "r²SCAN single point (8 atoms, 576 k-points): 18 s on 4 vCPUs (AMD EPYC).", "Together these used 5.9 vCPU-minutes."]}}